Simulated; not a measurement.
{"formula": "TaMn4Pt15", "space_group": "P4/mmm", "property": "relaxed structure and formation energy", "method": {"name": "r²SCAN", "program": "our DFT code", "known_error": "On magnetic metals in our tests, it missed measured formation enthalpies by 0.08 eV per atom and volumes by 2% on average. Its competing phases and elements may have used any of our builds. Put on one zero, their energies agreed within 0.13 meV per atom in nine of ten, but about one magnetic run in fifty ended in another state."}, "notes": ["A learned potential took the relaxation's first steps, and DFT finished it. No distortion of lower symmetry was looked for, except any that an order of spins or orbitals brings, so the crystal may be unstable against one.", "The values with spin–orbit coupling rest on a further run, with no atom moved and the spins started along c. All the others leave it out. In our tests on six compounds, our DFT code and VASP differed by 0.01 eV per atom on average in the coupling's effect on the formation energy.", "The hull is built from a list of measured and predicted phases of these elements, in the same method. Most of those were relaxed by a learned potential and then loosely by DFT, which in a few left the potential's cell as it was.", "In our tests the cohesive energies of 22 transition metals missed by 0.4 eV per atom on average, and a compound carries its elements' errors in proportion.", "The states at the Fermi level are averaged over about 0.1 eV.", "A label such as Mn1 counts that element's sites, in the structure's order.", "The formation energy is relative to bcc Ta, antiferromagnetic δ-Mn (lower in r²SCAN than its usual form) and fcc Pt.", "Our list of phases has no other structure of this formula, so none was compared.", "r²SCAN can give a metal moments that are too large, or that the real one lacks, and can choose the wrong order."], "caution": "Some of these results are doubtful; see the notes after them.", "structure": {"cell": {"a": 3.927, "c": 19.586}, "sites": [["Ta", "1a", 0, 0, 0], ["Mn", "2g", 0, 0, 0.2042], ["Mn", "2g", 0, 0, 0.4008], ["Pt", "1c", 0.5, 0.5, 0], ["Pt", "2e", 0, 0.5, 0.5], ["Pt", "2h", 0.5, 0.5, 0.2007], ["Pt", "2h", 0.5, 0.5, 0.4007], ["Pt", "4i", 0, 0.5, 0.0994], ["Pt", "4i", 0, 0.5, 0.3014]], "relaxed_in": "r²SCAN", "before_relaxation": {"source": "a guess, made by putting other elements into another crystal's structure, and relaxing or resizing it with learned potentials", "space_group": "P4/mmm", "cell": {"a": 3.933, "c": 19.56}, "sites": [["Ta", "1a", 0, 0, 0], ["Mn", "2g", 0, 0, 0.2029], ["Mn", "2g", 0, 0, 0.4003], ["Pt", "1c", 0.5, 0.5, 0], ["Pt", "2e", 0, 0.5, 0.5], ["Pt", "2h", 0.5, 0.5, 0.2007], ["Pt", "2h", 0.5, 0.5, 0.4004], ["Pt", "4i", 0, 0.5, 0.0997], ["Pt", "4i", 0, 0.5, 0.3008]]}}, "values": {"formation_energy_eV_per_atom": -0.579, "energy_above_hull_meV_per_atom": 8, "cohesive_energy_eV_per_atom": 5.88, "band_gap_eV": 0.0, "states_at_fermi_level_per_eV_per_atom": 0.64, "unenhanced_sommerfeld_coefficient_mJ_per_K2_per_mol_of_atoms": 1.52, "density_g_per_cm3": 18.29, "volume_Å3_per_atom": 15.1, "magnetic_order": "ferromagnetic", "kind_of_order_is_decided_in_this_method": false, "net_moment_μB_per_formula_unit": 18.91, "formation_energy_with_spin_orbit_eV_per_atom": -0.556, "band_gap_with_spin_orbit_eV": 0.0, "states_at_fermi_level_with_spin_orbit_per_eV_per_atom": 0.66, "dimensions_of_bonding": 3, "is_polar": false, "nearest_neighbours_Å": {"Mn–Pt": 2.73, "Pt–Pt": 2.76, "Ta–Pt": 2.77}, "neighbours": {"Ta": "12 Pt (8 at 2.77 and 4 at 2.78 Å) [cuboctahedron]", "Mn1 and Mn2": "12 Pt at 2.73 to 2.84 Å [cuboctahedron]", "Pt1": "8 Pt at 2.77 Å and 4 Ta at 2.78 Å [cuboctahedron]", "Pt2, Pt3 and Pt4": "4 Mn at 2.76 to 2.78 Å and 8 Pt at 2.76 to 2.79 Å [cuboctahedron]", "Pt5": "2 Ta at 2.77 Å, 8 Pt (2 at 2.77, 4 at 2.78 and 2 at 2.79 Å) and 2 Mn at 2.84 Å [cuboctahedron]", "Pt6": "4 Mn (2 at 2.73 and 2 at 2.76 Å) and 8 Pt (2 at 2.76 and 6 at 2.78 Å) [cuboctahedron]"}, "shortest_distances_of_other_pairs_Å": {"Mn–Mn": 3.85, "Ta–Ta": 3.93, "Ta–Mn": 4.0}, "lowest_mixture_of_other_formulas": [{"formula": "MnPt3", "space_group": "Pm-3m", "share_of_atoms": 0.6, "formation_energy_eV_per_atom": -0.515, "structure_is_from": "the Materials Project"}, {"formula": "TaMnPt6", "space_group": "P4/mmm", "share_of_atoms": 0.4, "formation_energy_eV_per_atom": -0.695, "structure_is_by_analogy": true}], "energy_above_that_mixture_meV_per_atom": 8}, "notes_on_the_results": {"notes": ["The relaxed crystal is itself among the listed phases, one built by analogy with a form of TaMn₄Ni₁₅.", "The magnetic order is undecided, since the lowest states are too close to rank with confidence."]}, "run_times": {"relaxation_and_ground_state": ["The learned potential PET-OMat, first guess at the structure, which DFT may not use (20 atoms): 8 s on 4 vCPUs (AMD EPYC).", "Our DFT code, r²SCAN single point (20 atoms, 32 k-points, spin-polarised): 24 s on 4 vCPUs (Intel Xeon).", "Our DFT code, r²SCAN single point, 33 runs (spin-polarised): from 17 s (20 atoms, 162 k-points, light settings) to 5.7 min (40 atoms, 392 k-points) on 16 vCPUs, summing to 31 min.", "Our DFT code, r²SCAN relaxation (20 atoms, 128 k-points, spin-polarised, 4 steps): 37 s on 16 vCPUs (Intel Xeon).", "Our DFT code, r²SCAN single point with band energies (20 atoms, 784 k-points, bands at 96 k-points, spin-polarised): 2.4 min on 16 vCPUs (Intel Xeon).", "Our DFT code, r²SCAN single point with density of states (20 atoms, 98 k-points, 784-point k-mesh for the density of states, spin-polarised): 58 s on 16 vCPUs (Intel Xeon).", "Our DFT code, r²SCAN+SOC single point with density of states (20 atoms, 98 k-points, 784-point k-mesh for the density of states): 2.9 min on 16 vCPUs (Intel Xeon).", "Together these used 10 vCPU-hours."]}}